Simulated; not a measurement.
{"formula": "Co3(PO4)2", "space_group": "P2_1/c", "property": "phonon spectrum", "method": {"name": "harmonic phonons by finite displacements in r²SCAN+U", "program": "The DFT code for the forces and phonopy 4.13 for the interpolation, with our own scripts for the force constants and sums", "known_error": "In our tests of r²SCAN on magnetic insulators, mostly with a U, the highest optical frequency at Γ, without any longitudinal shift, was typically 1% from the measured one and at worst 35% (17 crystals), and the entropy, which lacks the spins' part, up to 22% too low (4)."}, "notes": ["The force constants are from frozen waves at 8 distinct wavevectors, on a superlattice that is at least 9 Å across.", "Its magnetic state has less symmetry than its space group, as has any distortion that comes with it, which can split modes, and where it makes two kinds of one named point, the softer is listed.", "The LO–TO splitting is from Born charges and ε∞ found by perturbation theory with PBEsol+U, on the crystal as relaxed in PBEsol+U, with a U of 3.32 eV on Co, so the longitudinal modes and the highest frequency are less sure than the rest.", "The optical frequencies at Γ are without the shift of the longitudinal modes.", "On a superlattice under 10 Å across the displacements may be off by 5% or more, since it has few of the long waves on which they rest.", "The sums over the modes are given whether or not the crystal survives to each temperature, and leave out anharmonicity, thermal expansion and the spins' part.", "The forces are those of its calculated ferrimagnetic order at 0 K.", "An instability between the calculated wavevectors could be missed, as could a weak one to a uniform strain.", "The Debye temperature is that of a Debye spectrum with the same mean frequency, and can lie far from the usual one, which rests on the sound waves.", "The dispersion's lines are in the reciprocal axes of the conventional cell, and run from Γ up to the wave that doubles the primitive cell. A point with * is interpolated, which is least sure for the lowest branches, and can make a real mode imaginary. At ζ = 0 the longitudinal modes have their shift for that direction. On a superlattice under 10 Å across, a low mode with * can be off by half or more, as one was in our test of HfVGe.", "Wavevectors q are in the reciprocal axes of the conventional cell.", "The remaining notes are on the crystal's structure and ground state.", "In our tests on oxides, the gap in r²SCAN with a U missed measured ones by 0.5 eV on average, and was about as often too wide as too narrow.", "r²SCAN+U can choose the wrong magnetic order, or give one to a crystal that really has none."], "caution": "The crystal's structure or ground state is in some doubt; see the notes after the results.", "structure": {"cell": {"a": 5.942, "b": 4.758, "c": 10.297, "beta": 91.35}, "sites": [["Co", "2a", 0, 0, 0], ["Co", "4e", 0.2636, 0.0166, 0.7253], ["P", "4e", 0.2428, 0.5718, 0.9034], ["O", "4e", 0.0302, 0.7237, 0.8403], ["O", "4e", 0.2251, 0.2509, 0.8974], ["O", "4e", 0.25, 0.6854, 0.043], ["O", "4e", 0.4354, 0.6833, 0.8204]], "relaxed_in": "r²SCAN+U (U = 2.3 eV on Co)", "starting_structure": "a calculated one from the Materials Project"}, "values": {"has_imaginary_modes": false, "highest_frequency_cm-1": 1145, "optical_frequencies_at_gamma_cm-1": [81, 108, 109, 119, 123, 135, 141, 143, 158, 162, 171, 175, 176, 181, 197, 197, 201, 205, 224, 235, 236, 239, 241, 243, 261, 269, 270, 272, 295, 296, 313, 317, 321, 325, 328, 335, 340, 345, 354, 384, 386, 427, 436, 476, 488, 498, 503, 519, 530, 545, 551, 571, 582, 601, 607, 614, 619, 621, 635, 895, 896, 907, 907, 954, 955, 959, 969, 1041, 1044, 1045, 1047, 1057, 1057, 1061, 1138], "highest_longitudinal_frequency_at_gamma_cm-1": 1145, "frequencies_at_zone_boundary_cm-1": {"q = (0, 0, 1/2)": [50, 50, 62, 62, 94, 94, 119, 119, 146, 146, 152, 152, 159, 159, 176, 176, 185, 185, 201, 201, 202, 202, 243, 243, 244, 244, 255, 255, 274, 274, 288, 288, 311, 311, 322, 322, 325, 325, 345, 345, 357, 357, 385, 385, 433, 433, 481, 481, 502, 502, 525, 525, 548, 548, 587, 587, 606, 606, 615, 615, 634, 634, 897, 897, 907, 907, 954, 954, 965, 965, 1043, 1043, 1051, 1051, 1059, 1059, 1137, 1137], "q = (1/2, 0, 0)": [66, 78, 90, 98, 103, 123, 123, 126, 137, 140, 152, 160, 174, 180, 182, 183, 203, 207, 207, 215, 217, 221, 224, 235, 240, 241, 246, 255, 259, 262, 264, 290, 305, 306, 311, 312, 324, 330, 336, 339, 349, 354, 390, 394, 418, 432, 490, 492, 496, 500, 522, 535, 543, 546, 575, 575, 605, 610, 619, 620, 629, 632, 892, 902, 918, 929, 957, 961, 975, 990, 1035, 1044, 1046, 1054, 1055, 1071, 1089, 1121], "q = (1/2, 0, 1/2)": [85, 85, 95, 95, 99, 99, 118, 118, 144, 144, 167, 167, 175, 175, 187, 187, 200, 200, 209, 209, 211, 211, 226, 226, 238, 238, 252, 252, 260, 260, 284, 284, 304, 304, 312, 312, 332, 332, 336, 336, 352, 352, 392, 392, 427, 427, 492, 492, 496, 496, 532, 532, 541, 541, 575, 575, 607, 607, 619, 619, 631, 631, 896, 896, 923, 923, 958, 958, 984, 984, 1032, 1032, 1049, 1049, 1066, 1066, 1110, 1110], "q = (0, 1/2, 1/2)": [92, 92, 102, 102, 117, 117, 128, 128, 143, 143, 162, 162, 169, 169, 178, 178, 202, 202, 202, 202, 209, 209, 217, 217, 238, 238, 245, 245, 269, 269, 269, 269, 293, 293, 296, 296, 318, 318, 331, 331, 344, 344, 415, 415, 446, 446, 501, 501, 503, 503, 544, 544, 544, 544, 570, 570, 586, 586, 620, 620, 637, 637, 897, 897, 905, 905, 965, 965, 967, 967, 1050, 1050, 1057, 1057, 1073, 1073, 1123, 1123], "q = (0, 1/2, 0)": [93, 93, 106, 106, 123, 123, 128, 128, 145, 146, 152, 152, 164, 164, 180, 181, 203, 203, 206, 206, 209, 209, 216, 217, 225, 226, 251, 251, 264, 265, 275, 275, 291, 291, 303, 304, 315, 315, 330, 331, 345, 345, 415, 415, 445, 445, 495, 495, 508, 508, 541, 541, 546, 546, 570, 570, 586, 586, 619, 619, 638, 638, 897, 897, 905, 905, 964, 965, 967, 967, 1044, 1045, 1058, 1059, 1083, 1083, 1119, 1119], "q = (1/2, 1/2, 1/2)": [105, 105, 125, 125, 129, 129, 148, 148, 152, 152, 159, 159, 173, 173, 180, 180, 189, 189, 203, 203, 210, 210, 212, 212, 232, 232, 246, 246, 269, 269, 276, 276, 287, 287, 289, 289, 320, 320, 330, 330, 346, 346, 420, 420, 432, 432, 502, 502, 521, 521, 535, 535, 538, 538, 567, 567, 588, 588, 620, 620, 633, 633, 900, 900, 914, 914, 968, 968, 978, 978, 1044, 1044, 1055, 1055, 1093, 1093, 1100, 1100], "q = (1/2, 1/2, 0)": [108, 108, 123, 123, 139, 139, 142, 142, 155, 155, 158, 158, 168, 168, 179, 179, 190, 190, 198, 198, 206, 207, 216, 217, 230, 230, 247, 248, 267, 267, 275, 276, 283, 283, 301, 302, 319, 319, 326, 327, 346, 346, 420, 421, 432, 432, 502, 502, 520, 520, 534, 534, 541, 541, 567, 567, 588, 588, 619, 619, 633, 633, 900, 900, 914, 914, 967, 967, 978, 978, 1038, 1038, 1073, 1074, 1078, 1078, 1104, 1104]}, "dispersion_cm-1": {"(ζ, 0, 0)": {"ζ = 0": [0, 0, 0, 81, 108, 109, 119, 123, 135, 141, 143, 158, 162, 171, 175, 176, 181, 197, 197, 205, 210, 225, 235, 238, 239, 243, 250, 261, 270, 271, 272, 295, 296, 313, 317, 321, 328, 335, 340, 342, 345, 370, 384, 386, 427, 436, 476, 488, 497, 511, 519, 541, 545, 551, 577, 582, 601, 607, 614, 619, 625, 635, 896, 907, 907, 923, 955, 959, 969, 986, 1041, 1044, 1047, 1057, 1057, 1060, 1084, 1138], "ζ = 1/4*": [43, 44, 82, 85, 103, 118, 125, 132, 138, 140, 145, 154, 154, 173, 180, 185, 191, 202, 204, 208, 214, 222, 233, 241, 243, 245, 249, 256, 260, 262, 267, 291, 302, 312, 313, 317, 326, 336, 338, 341, 346, 361, 388, 390, 423, 434, 481, 489, 499, 506, 518, 541, 544, 546, 576, 579, 603, 610, 615, 620, 627, 634, 892, 904, 915, 927, 956, 960, 971, 988, 1037, 1043, 1051, 1056, 1057, 1061, 1086, 1130], "ζ = 1/2": [66, 78, 90, 98, 103, 123, 123, 126, 137, 140, 152, 160, 174, 180, 182, 183, 203, 207, 207, 215, 217, 221, 224, 235, 240, 241, 246, 255, 259, 262, 264, 290, 305, 306, 311, 312, 324, 330, 336, 339, 349, 354, 390, 394, 418, 432, 490, 492, 496, 500, 522, 535, 543, 546, 575, 575, 605, 610, 619, 620, 629, 632, 892, 902, 918, 929, 957, 961, 975, 990, 1035, 1044, 1046, 1054, 1055, 1071, 1089, 1121]}, "(0, ζ, 0)": {"ζ = 0": [0, 0, 0, 83, 108, 109, 119, 123, 135, 143, 143, 158, 165, 171, 175, 176, 184, 197, 197, 201, 205, 224, 235, 236, 239, 241, 246, 261, 269, 271, 291, 295, 296, 317, 319, 321, 325, 335, 340, 341, 354, 361, 384, 386, 435, 436, 476, 488, 498, 503, 519, 530, 545, 551, 571, 584, 601, 614, 619, 621, 635, 639, 895, 896, 907, 908, 954, 955, 959, 976, 1041, 1045, 1047, 1057, 1057, 1061, 1119, 1145], "ζ = 1/4*": [52, 70, 85, 108, 110, 111, 124, 130, 133, 146, 150, 154, 162, 176, 181, 182, 191, 195, 199, 203, 205, 215, 220, 229, 232, 243, 250, 253, 266, 274, 282, 283, 292, 296, 311, 314, 316, 318, 327, 346, 351, 355, 401, 402, 440, 441, 486, 493, 504, 505, 528, 536, 545, 547, 568, 576, 596, 598, 619, 624, 636, 639, 894, 900, 902, 908, 959, 960, 964, 973, 1043, 1048, 1049, 1055, 1063, 1090, 1107, 1134], "ζ = 1/2": [93, 93, 106, 106, 123, 123, 128, 128, 145, 146, 152, 152, 164, 164, 180, 181, 203, 203, 206, 206, 209, 209, 216, 217, 225, 226, 251, 251, 264, 265, 275, 275, 291, 291, 303, 304, 315, 315, 330, 331, 345, 345, 415, 415, 445, 445, 495, 495, 508, 508, 541, 541, 546, 546, 570, 570, 586, 586, 619, 619, 638, 638, 897, 897, 905, 905, 964, 965, 967, 967, 1044, 1045, 1058, 1059, 1083, 1083, 1119, 1119]}, "(0, 0, ζ)": {"ζ = 0": [0, 0, 0, 81, 108, 109, 119, 123, 135, 141, 143, 158, 162, 171, 175, 176, 181, 197, 197, 204, 205, 224, 235, 236, 239, 241, 243, 261, 270, 271, 295, 296, 301, 313, 317, 321, 328, 329, 340, 345, 352, 363, 384, 386, 427, 437, 476, 488, 497, 505, 519, 530, 545, 551, 582, 592, 601, 607, 614, 619, 630, 635, 896, 897, 907, 907, 955, 955, 959, 969, 1041, 1044, 1047, 1057, 1057, 1058, 1128, 1138], "ζ = 1/4*": [26, 31, 49, 71, 90, 112, 119, 129, 140, 142, 143, 158, 158, 165, 174, 176, 186, 191, 196, 201, 204, 214, 238, 241, 242, 244, 247, 258, 271, 274, 290, 292, 306, 314, 319, 321, 327, 328, 341, 350, 350, 362, 384, 386, 429, 436, 478, 486, 499, 504, 521, 529, 546, 550, 584, 590, 603, 606, 615, 618, 632, 635, 896, 897, 907, 907, 954, 955, 961, 968, 1041, 1044, 1048, 1054, 1058, 1059, 1131, 1138], "ζ = 1/2": [50, 50, 62, 62, 94, 94, 119, 119, 146, 146, 152, 152, 159, 159, 176, 176, 185, 185, 201, 201, 202, 202, 243, 243, 244, 244, 255, 255, 274, 274, 288, 288, 311, 311, 322, 322, 325, 325, 345, 345, 357, 357, 385, 385, 433, 433, 481, 481, 502, 502, 525, 525, 548, 548, 587, 587, 606, 606, 615, 615, 634, 634, 897, 897, 907, 907, 954, 954, 965, 965, 1043, 1043, 1051, 1051, 1059, 1059, 1137, 1137]}}, "density_of_states": {"bin_width_cm-1": 100, "percent_of_modes": [3, 20, 20, 11, 7, 12, 6, 0, 2, 8, 8, 2]}, "mean_frequency_cm-1": 459, "mean_frequency_by_element_cm-1": {"Co": 199, "P": 633, "O": 514}, "debye_temperature_of_the_mean_frequency_K": 881, "widest_gap_cm-1": 252, "branch_groups": [{"branches": 42, "range_cm-1": [0, 374], "kinetic_energy_percent": {"O": 48, "Co": 42, "P": 10}}, {"branches": 4, "range_cm-1": [384, 446], "kinetic_energy_percent": {"O": 93}}, {"branches": 8, "range_cm-1": [476, 551], "kinetic_energy_percent": {"O": 87, "P": 12}}, {"branches": 8, "range_cm-1": [565, 639], "kinetic_energy_percent": {"O": 79, "P": 19}}, {"branches": 4, "range_cm-1": [891, 929], "kinetic_energy_percent": {"O": 78, "P": 22}}, {"branches": 4, "range_cm-1": [954, 998], "kinetic_energy_percent": {"O": 82, "P": 18}}, {"branches": 8, "range_cm-1": [1032, 1145], "kinetic_energy_percent": {"O": 57, "P": 43}}], "zero_point_energy_meV_per_atom": 85.5, "vibrational_free_energy_meV_per_atom": {"50 K": 85, "100 K": 84, "200 K": 77, "298 K": 63, "600 K": -13, "1000 K": -165}, "vibrational_entropy_J_per_K_mol_atoms": {"50 K": 0.8, "100 K": 3.8, "200 K": 10.7, "298 K": 16.7, "600 K": 30.5, "1000 K": 42.2}, "isochoric_heat_capacity_J_per_K_mol_atoms": {"50 K": 2.2, "100 K": 6.9, "200 K": 13.2, "298 K": 16.9, "600 K": 21.9, "1000 K": 23.7}, "isochoric_specific_heat_at_298_K_J_per_g_K": 0.6, "mean_on_site_force_constant_N_per_m": {"Co": 168, "P": 977, "O": 333}, "rms_displacement_along_one_axis_at_298_K_Å": {"Co": 0.078, "P": 0.067, "O": 0.086}, "rms_displacement_along_one_axis_at_0_K_Å": {"Co": 0.042, "P": 0.04, "O": 0.056}, "rms_displacement_by_axis_at_298_K_Å": {"Co": {"a": 0.081, "b": 0.077, "c": 0.076}, "P": {"a": 0.071, "b": 0.063, "c": 0.067}, "O": {"a": 0.09, "b": 0.08, "c": 0.087}}}, "ground_state": {"method": "r²SCAN+U", "program": "dft", "energy_above_hull_meV_per_atom": 5, "magnetic_order": "ferrimagnetic", "kind_of_order_is_decided_in_this_method": false}, "notes_on_the_results": {"notes": ["The zone's boundary is listed only where a wave doubles the cell. The softest mode there has 51% of its kinetic energy on Co, 32% on O and 17% on P, and moves the atoms mostly along a.", "The remaining notes are on the crystal's structure and ground state.", "The crystal lies 5 meV per atom above another structure of this formula, a measured one (COD 1536087) in space group P2_1/c too but with its atoms arranged differently.", "The magnetic order is undecided, since the lowest states are too close to rank with confidence.", "The gap depends on the order: in r²SCAN+U and on the same k-points, another state, with opposed spins and no net moment, has a gap that is 0.09 eV wider."]}, "run_times": {"this_property": ["r²SCAN+U single point, 352 runs (spin-polarised): from 33 s (26 atoms, 64 k-points) to 3.6 min (52 atoms, 32 k-points) on 16 vCPUs, summing to 10 h.", "PBEsol+U single point, 2 runs (26 atoms, 36 k-points, spin-polarised): 37 to 39 s each on 4 vCPUs (AMD EPYC).", "PBEsol+U single point (26 atoms, 128 k-points, spin-polarised): 31 s on 16 vCPUs (AMD EPYC).", "PBEsol+U search for the lowest filling of the orbitals (26 atoms, 8 k-points, spin-polarised, light settings): 73 s on 4 vCPUs (AMD EPYC).", "PBEsol+U relaxation (26 atoms, 36 k-points, spin-polarised, 6 steps): 29 s on 16 vCPUs (AMD EPYC).", "PBEsol+U single point with band energies, 2 runs (26 atoms, 128 k-points, spin-polarised): 36 s (bands at 19 k-points) and 54 s (bands at 93 k-points) on 16 vCPUs (AMD EPYC).", "PBEsol+U DFPT permittivity and Born charges with their ground state (26 atoms, 60 k-points, 240-point k-mesh for the field's response in a reduced basis, spin-polarised): 9.8 min on 16 vCPUs (AMD EPYC).", "phonopy, phonon spectrum and thermal properties from given force constants (26 atoms): 22 s on 4 vCPUs (Intel Xeon).", "phonopy, phonon density of states from given force constants (26 atoms): 7 s on 4 vCPUs (Intel Xeon).", "phonopy, phonon dispersion from given force constants (26 atoms): 3 s on 4 vCPUs (Intel Xeon).", "Together these used 170 vCPU-hours."]}}